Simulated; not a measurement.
{"formula": "Ti4CrAl3", "space_group": "P4/mmm", "property": "orbital make-up of the electronic states", "method": {"name": "r²SCAN, with Löwdin's projections of the states", "program": "our DFT code", "known_error": "In our tests on 61 crystals, our DFT code and VASP agreed within 0.05 eV on a centre and 1 point on a share nine times in ten, but another choice of orbitals often changes a share by 10 to 60% of itself, and typically moves a centre by 0.1 eV, or by 0.3 for an early metal's d and 0.7 for a metal's p."}, "notes": ["Our DFT code projects the states on free atoms' orbitals, made orthogonal by Löwdin's method, and our own script averages over energy, so counts and shares are approximate.", "A shell's centre is the mean energy of the middle 80% of its filled states, over all its element's atoms, and its marks are the means around their 10% and 90% points. Its count includes its share of the bonds, so a formally empty shell has one too.", "Energies are from the Fermi level, and states are counted down to −17 eV. A shell may have gaps between its marks, so its centre is a mean and needn't be a level. Weight in a distant band can pull a mark far out, and the centre too.", "Densities of states are of both spins, and are converged to about 5%, except beside narrow peaks and in dips. Those at the Fermi level are averaged over about 0.1 eV, so beside a steep edge they take in its tail.", "The rest of the states lies in shells that aren't named, such as most elements' outer s, or in no orbital, as between the atoms. Most metals' empty p shells aren't projected on, so their neighbours' counts and shares take in part of that weight.", "The remaining notes are on the crystal's structure and ground state.", "r²SCAN puts the magnetic metals Cr, Fe and Co too low in energy beside many of their compounds, so one that has been made can seem unstable, most of all where that element is among its competing phases.", "r²SCAN can give a metal moments that are too large, or that the real one lacks, and can choose the wrong order."], "structure": {"cell": {"a": 3.074, "c": 13.191}, "sites": [["Ti", "2g", 0, 0, 0.1047], ["Ti", "2g", 0, 0, 0.3677], ["Cr", "1c", 0.5, 0.5, 0], ["Al", "1d", 0.5, 0.5, 0.5], ["Al", "2h", 0.5, 0.5, 0.2359]], "relaxed_in": "r²SCAN", "starting_structure": "a calculated one from the Alexandria database"}, "values": {"filled_shells": {"Ti 3d": {"electrons_per_atom": 3.0, "centre_eV": -1.69, "lower_mark_eV": -3.9, "upper_mark_eV": -0.4}, "Cr 3d": {"electrons_per_atom": 5.3, "centre_eV": -1.5, "lower_mark_eV": -2.9, "upper_mark_eV": -0.5}, "Al 3p": {"electrons_per_atom": 2.4, "centre_eV": -3.08, "lower_mark_eV": -6.4, "upper_mark_eV": -1.1}}, "states_at_the_fermi_level_per_eV_per_atom": 0.62, "mean_states_per_eV_per_atom_in_ranges_from_the_fermi_level": {"−1.5 to 0 eV": 0.88, "−0.3 to 0 eV": 0.56, "0 to 0.3 eV": 0.77, "0 to 1.5 eV": 1.11}, "shares_at_the_fermi_level_percent": {"Ti 3d": 76, "Cr 3d": 9, "Al 3p": 8, "the rest": 8}, "states_at_the_fermi_level_per_eV_per_atom_of_its_element": {"Ti 3d": 0.93, "Cr 3d": 0.43, "Al 3p": 0.13}}, "ground_state": {"method": "r²SCAN", "program": "our DFT code", "energy_above_hull_meV_per_atom": 71, "magnetic_order": "ferrimagnetic"}, "notes_on_the_results": {"notes": ["Within 1.5 eV of the Fermi level the density of states, per eV and atom and averaged over about 0.1 eV, is highest (1.63) at +1.35 eV. Within 1.5 eV of the Fermi level it is lowest (0.56) at −0.10 eV."]}, "run_times": {"this_property": ["Our DFT code, r²SCAN single point with density of states (8 atoms, 432 k-points, 2,205-point k-mesh for the density of states, spin-polarised): 27 s on 16 vCPUs (AMD EPYC)."]}}